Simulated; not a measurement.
{"formula": "La2AgZn4Al3", "space_group": "P-4m2", "property": "plasma frequency and Fermi velocity", "method": {"name": "r²SCAN", "program": "The DFT code and BoltzTraP2 26.3.1", "known_error": "In our tests on 28 metals, its plasma frequencies missed the measured ones by 13% in the median and were mostly too high, most of all in the magnets Fe and FeSn, at 1.7 and 2.6 times the measured."}, "notes": ["BoltzTraP2 interpolated the bands from 252 irreducible k-points. The sums over the Fermi surface are at 300 K, without spin–orbit coupling. The plasma frequency is Drude's, unscreened. All electrons are taken to have one mean free path λ, which isn't calculated. Correlations that make electrons heavier are left out."], "structure": {"cell": {"a": 4.365, "c": 10.622}, "sites": [["La", "2g", 0, 0.5, 0.2561], ["Ag", "1a", 0, 0, 0], ["Zn", "1c", 0.5, 0.5, 0.5], ["Zn", "1d", 0, 0, 0.5], ["Zn", "2g", 0, 0.5, 0.8655], ["Al", "1b", 0.5, 0.5, 0], ["Al", "2g", 0, 0.5, 0.6295]], "relaxed_in": "r²SCAN", "starting_structure": "a calculated one from the Alexandria database"}, "values": {"plasma_frequency_eV": 4.48, "rms_fermi_velocity_1e5_m_per_s": 6.41, "resistivity_times_mean_free_path_1e-16_ohm_m2": 16.4, "lowest_plasma_frequency_eV": 4.18, "highest_plasma_frequency_eV": 4.62, "resistivity_times_mean_free_path_along_best_axis_1e-16_ohm_m2": 14.7, "resistivity_times_mean_free_path_along_worst_axis_1e-16_ohm_m2": 21.3}, "ground_state": {"method": "r²SCAN", "program": "dft", "energy_above_hull_meV_per_atom": 39, "magnetic_order": "none"}, "notes_on_the_results": {"notes": ["The plasma frequency is 4.62 eV in the ab plane and 4.18 along c, with a root mean square of 4.48. On their own k-mesh, these sums have 0.38 states per eV and atom at the Fermi level.", "The resistivity times λ is 14.7 × 10⁻¹⁶ Ω m² in the ab plane and 21.3 along c, with a harmonic mean of 16.4."]}, "run_times": {"this_property": ["r²SCAN single point with band energies (10 atoms, 256 k-points, bands at 50 k-points): 31 s on 4 vCPUs (AMD EPYC).", "r²SCAN single point with band energies, 4 runs (10 atoms, 256 k-points): from 15 s (bands at 252 k-points) to 22 s (bands at 320 k-points) on 16 vCPUs (AMD EPYC), summing to 74 s.", "BoltzTraP2, band interpolation and Boltzmann transport, 3 runs (10 atoms): from 4 s (5 bands, 50 irreducible k-points) to 5 s (6 bands, 252 irreducible k-points) on 4 vCPUs (Intel Xeon), summing to 14 s.", "Together these used 23 vCPU-minutes."]}}